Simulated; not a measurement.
{"formula": "Ti2Fe2Pt2GaAl", "space_group": "P-4m2", "property": "altermagnetism and spin splitting", "method": {"name": "r²SCAN", "program": "dft", "known_error": "Its classing of a given order agreed with a second analysis for all 137 antiferromagnets in our tests, so it is as sure as the calculated order and structure."}, "notes": ["In the calculated order, spins are opposed in half of the Fe–Fe pairs at 4.27 Å and in all at 4.29 Å. The real crystal's pattern can be another.", "The values leave out spin–orbit coupling.", "The remaining notes are on the crystal's structure and ground state.", "r²SCAN puts the magnetic metals Cr, Fe and Co too low in energy beside many of their compounds, so one that has been made can seem unstable, most of all where that element is among its competing phases.", "r²SCAN can give a metal moments that are too large, or that the real one lacks, and can choose the wrong order."], "caution": "Some of these results are doubtful; see the notes after them.", "structure": {"cell": {"a": 4.293, "c": 6.058}, "sites": [["Ti", "1a", 0, 0, 0], ["Ti", "1c", 0.5, 0.5, 0.5], ["Fe", "2g", 0, 0.5, 0.2476], ["Pt", "2g", 0, 0.5, 0.7448], ["Ga", "1b", 0.5, 0.5, 0], ["Al", "1d", 0, 0, 0.5]], "relaxed_in": "r²SCAN", "starting_structure": "a calculated one from the Open Quantum Materials Database"}, "values": {"is_altermagnet": false, "largest_spin_moment_within_a_sphere_μB": 2.09, "best_other_order_less_best_altermagnet_meV_per_magnetic_atom": -3.9}, "ground_state": {"method": "r²SCAN", "program": "dft", "energy_above_hull_meV_per_atom": 22, "magnetic_order": "antiferromagnetic"}, "notes_on_the_results": {"notes": ["It isn't an altermagnet, since a translation takes one spin's atoms to the other's, which makes the two spins' bands the same at every k-point. Of the orders that were searched, the best altermagnet lies within 4 meV per Fe of it, which is too close to rank. That compares the best order of each sort on the structure and k-points of the search's rougher runs, and so leaves out what each gains by relaxing. The two oppose about the same shares of the near pairs of spins, so a list of orders by those shares may show them as one.", "The remaining notes are on the crystal's structure and ground state.", "In its magnetic order, a distortion strains the crystal by up to 0.3%, which is averaged out in the structure that is given."]}}